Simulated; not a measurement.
{"formula": "Ni13Pt2", "space_group": "P-1", "property": "magnetic ground state among collinear orders", "method": {"name": "r²SCAN", "program": "dft", "known_error": "On metals of V to Ni other than oxides and halides in our tests, it told rightly whether a magnet has a net moment or is an antiferromagnet in 82 of 96, made strong magnets' net moments 14% too large on average, and gave moments to 13 of 22 that have no magnetic order. Its competing phases and elements may have used any of our builds. Put on one zero, their energies agreed within 0.13 meV per atom in nine of ten, but about one magnetic run in fifty ended in another state."}, "notes": ["The moments are spins alone, and a site's is that within a sphere whose radius is about 0.4 of its atom's shortest bond.", "A label such as Ni1 counts that element's sites, in the structure's order.", "The values with spin–orbit coupling rest on a further run, with no atom moved and the spins started along c. All the others leave it out.", "Moments that are too large can reverse the polarisation's sign, as they do in iron.", "In our tests r²SCAN made most magnetic metals' net moments too large, a few by over half. A weak moment can be several times too large, and even a large one may not be real."], "caution": "Some of these results are doubtful; see the notes after them.", "values": {"magnetic_order": "ferromagnetic", "kind_of_order_is_decided_in_this_method": true, "net_moment_μB_per_formula_unit": 10.52, "magnetisation_T": 0.7, "site_moments_μB": {"Ni1": 0.71, "Ni2": 0.87, "Ni3": 0.81, "Ni4": 0.82, "Ni5": 0.81, "Ni6": 0.92, "Ni7": 0.81, "Pt": 0.36}, "spin_polarisation_at_fermi_level_percent": -69, "with_spin_orbit": {"sizes_of_spin_moments_μB": {"Ni": {"from": 0.7, "to": 0.92}, "Pt": 0.35}, "net_spin_moment_μB_per_formula_unit": 10.36}, "without_it_on_the_same_k_points": {"sizes_of_spin_moments_μB": {"Ni": {"from": 0.71, "to": 0.92}, "Pt": 0.36}, "net_spin_moment_μB_per_formula_unit": 10.47}, "list_of_orders": [{"order": "parallel spins", "energy_meV_per_magnetic_atom": 0}, {"order": "no moments", "energy_meV_per_magnetic_atom": 128}]}, "structure": {"cell": {"a": 4.33, "b": 6.571, "c": 6.627, "alpha": 73.52, "beta": 76.74, "gamma": 88.96}, "sites": [["Ni", "1a", 0, 0, 0], ["Ni", "2i", 0.0669, 0.1288, 0.305], ["Ni", "2i", 0.1881, 0.3753, 0.9415], ["Ni", "2i", 0.256, 0.5022, 0.2427], ["Ni", "2i", 0.3101, 0.6292, 0.5702], ["Ni", "2i", 0.3763, 0.7498, 0.8726], ["Ni", "2i", 0.4383, 0.8809, 0.1822], ["Pt", "2i", 0.1346, 0.2419, 0.6206]], "relaxed_in": "r²SCAN", "starting_structure": "a calculated one from the Alexandria database"}, "ground_state": {"method": "r²SCAN", "program": "dft", "energy_above_hull_meV_per_atom": 91}, "notes_on_the_results": {"notes": ["By their coarse meshes of k-points, the list's energies can be several meV off.", "The polarisation is averaged over about 0.1 eV, and is negative since it favours the minority spin.", "This is the lowest state found from 13 collinear starts. The list's distances and energies, per Ni, are from rougher runs with fewer k-points, on the structure relaxed from parallel spins. With the two compared states relaxed and with the full k-points, the best other state lies 126 meV per Ni higher."]}}